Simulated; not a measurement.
{"formula": "YRhGa", "space_group": "Pnma", "property": "surface energy and work function", "of": {"face": "(1 0 1)", "termination": "YRh, with Y at 0.27 Å beneath it as cut"}, "method": {"name": "r²SCAN on a slab", "program": "dft", "known_error": "In our r²SCAN tests, work functions were 0.2 eV too low on average and up to 0.7 (37 faces of 16 crystals), and five elements' mean surface energies within 21% of measurement; compounds' are untested."}, "notes": ["The surface stress is rough: in our test on one face of a metal, it went from 0.8 to 1.9 N/m with the mesh and the thickness.", "The cut breaks 13.5 Y–Ga (3.19 to 3.21 Å), 13.5 Y–Rh (2.84 to 3.02 Å), 13.5 Y–Y (3.53 to 3.64 Å) and 4.5 Rh–Ga (2.60 Å) bonds per nm², for the two new faces together.", "The slab is bare and stoichiometric. A learned potential (PET-OMat) chose its cut and starting positions, from which r²SCAN relaxed it, with its middle held. A reconstruction may have been missed, and no other thickness was tried."], "caution": "The crystal's structure or ground state is in some doubt; see the notes after the results.", "structure": {"cell": {"a": 6.802, "b": 4.309, "c": 7.71}, "sites": [["Y", "4c", 0.0264, 0.25, 0.1885], ["Rh", "4c", 0.2721, 0.25, 0.8903], ["Ga", "4c", 0.1553, 0.25, 0.5689]], "relaxed_in": "r²SCAN", "starting_structure": "a calculated one from the Materials Project", "slab": {"atoms": 36, "thickness_A": 15.3, "surface_cell": {"a": 4.31, "b": 10.28, "gamma": 90.0}}}, "values": {"surface_energy_J_per_m2": 1.32, "work_function_eV": 3.07, "tensile_surface_stress_averaged_over_directions_N_per_m": 0.6, "outer_atoms_move_out_from_slab_middle_A": {"Rh": -0.91, "Y": -0.28}}, "ground_state": {"method": "r²SCAN", "program": "dft", "energy_above_hull_meV_per_atom": 0, "magnetic_order": "none"}, "notes_on_the_results": {"notes": ["Relaxing forms new Y–Rh bonds of 2.76 Å in place of severed ones.", "The remaining notes are on the crystal's structure and ground state.", "Learned potentials relaxed some other structures of this formula and put them higher, and DFT didn't calculate them, so one may still be lower."]}, "run_times": {"this_property": ["The learned potential PET-OMat, first guess at the structure, which DFT may not use (12 atoms): 7 s on 4 vCPUs (AMD EPYC).", "The learned potential PET-OMat, screening and relaxations of candidate slabs, 3 runs (at most 112 atoms): from 38 s (1 face) to 4.5 min (13 faces) on 16 vCPUs, summing to 5.8 min.", "r²SCAN relaxation in a fixed cell (36 atoms, 36 k-points, cell with vacuum, 6 steps): 5 s on one H100 GPU.", "r²SCAN single point, 2 runs: 70 s (12 atoms, 1,040 k-points) and 7.0 min (36 atoms, 78 k-points, cell with vacuum) on 4 vCPUs (Intel Xeon).", "r²SCAN single point (12 atoms, 1,014 k-points): 17 s on 16 vCPUs (AMD EPYC).", "r²SCAN relaxation in a fixed cell, 3 runs (24 atoms, cell with vacuum): from 35 s (45 k-points, 5 steps) to 77 s (54 k-points, 5 steps) on 16 vCPUs (Intel Xeon), summing to 2.8 min.", "r²SCAN single point, 4 runs: from 14 s (12 atoms, 936 k-points) to 37 s (24 atoms, 104 k-points, cell with vacuum) on 16 vCPUs, summing to 94 s.", "Together these used 3.3 vCPU-hours and 5 s of an H100.", "These runs were for 4 cuts of its faces together."]}}